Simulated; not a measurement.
{"formula": "Cs2NaCoF6", "space_group": "C2/m", "property": "refractive index and optical absorption", "method": {"name": "r²SCAN+U by independent particles, moved to HSE06's gap, without excitons, local fields, phonons or spin–orbit coupling", "program": "dft", "known_error": "We have no test on magnets, and in our tests on 54 other crystals with direct gaps over 1.2 eV, it missed the refractive index measured below the gap by 3% on average."}, "notes": ["In a magnet one shift for all transitions is crude, and those within an ion's own shell, which colour many such crystals, are missing.", "The onsets share the error of HSE06's gap. In our tests on 44 magnetic insulators of 3d metals, HSE06 missed the measured gap, mostly an edge of absorption, by 0.7 eV on average, and was usually too wide.", "The remaining notes are on the crystal's structure and ground state.", "In our tests on five chlorides and bromides, the gap in r²SCAN with a U was up to 1.5 eV too narrow. We have tested no fluoride, whose gap may be several eV too narrow.", "r²SCAN+U can choose the wrong magnetic order, or give one to a crystal that really has none.", "With a U, an order of the d orbitals can distort a crystal far more than it really does."], "caution": "Some of these results are doubtful; see the notes after them.", "values": {"refractive_index_at_long_wavelengths": 1.54, "electronic_permittivity": 2.36, "refractive_index_at_589_nm": 1.55, "birefringence_at_long_wavelengths": 0.008, "birefringence_at_589_nm": 0.009, "abbe_number": 46, "onset_of_direct_absorption_at_1_per_μm_eV": 4.4, "onset_above_band_gap_eV": 0.35, "onset_of_direct_absorption_at_10_per_μm_eV": 5.18, "direct_absorption_at_589_nm_per_μm": 0, "efficiency_of_an_ideal_solar_cell_0.5_μm_thick_by_direct_absorption_percent": 0.0}, "structure": {"cell": {"a": 10.818, "b": 6.238, "c": 10.681, "beta": 109.72}, "sites": [["Cs", "4i", 0.1302, 0, 0.3827], ["Cs", "4i", 0.2813, 0, 0.8483], ["Na", "4i", 0.4054, 0, 0.2113], ["Co", "2a", 0, 0, 0], ["Co", "2d", 0, 0.5, 0.5], ["F", "4i", 0.1863, 0, 0.1095], ["F", "4i", 0.3947, 0, 0.6165], ["F", "8j", 0.0364, 0.2225, 0.8931], ["F", "8j", 0.1067, 0.2843, 0.6133]], "relaxed_in": "r²SCAN+U (U = 2.3 eV on Co)", "starting_structure": "a calculated one from the Materials Project"}, "ground_state": {"method": "r²SCAN+U", "program": "dft", "energy_above_hull_meV_per_atom": 0, "magnetic_order": "antiferromagnetic", "kind_of_order_is_decided_in_this_method": false}, "notes_on_the_results": {"notes": ["Every transition is moved up by 1.59 eV, which makes the least direct gap 4.06 eV, as in HSE06. That is also its band gap.", "The transition across r²SCAN+U's least direct gap is forbidden or nearly so: its Kane energy 2|p|²/m is under 0.01 eV. No transition at that point up to 3.0 eV higher has a mean Kane energy of 1 eV.", "Direct absorption that is under 1 per μm, but can still matter in a thick piece, begins at the least direct gap of 4.06 eV.", "Some polarisation reaches 1 per μm at 4.38 eV, but from 4.48 to 4.90 eV none does, and only at 5.03 eV do they all.", "Up to 11 eV, the mean ε₂, smoothed, has peaks of 1.3 at 5.4 eV, 0.77 at 6.6 eV, 2.2 at 7.8 eV and 0.96 at 8.8 eV.", "A weaker band lies below the main absorption, and the onset at 1 per μm may be either's.", "The remaining notes are on the crystal's structure and ground state.", "The crystal's structure is within 0.1 Å of space group R-3m.", "The crystal's relaxation began in space group R-3m with 20 atoms in the primitive cell, and didn't keep that symmetry.", "The magnetic order is undecided, since the lowest states are too close to rank with confidence."]}, "run_times": {"this_property": ["HSE06 single point with band energies (40 atoms, 12 k-points, bands at 4 k-points, spin-polarised): 16 min on 32 vCPUs (AMD EPYC).", "r²SCAN+U single point with independent-particle optics, 2 runs (40 atoms, 54 k-points, spin-polarised): 3.2 min (1 k-point for the optics, 80 empty bands) and 74 min (156 empty bands) on 16 vCPUs (Intel Xeon).", "Together these used 29 vCPU-hours."]}}